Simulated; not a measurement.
{"formula": "K3Cr(AsO4)2", "space_group": "P-3m1", "property": "refractive index and optical absorption", "method": {"name": "r²SCAN+U by independent particles, moved to HSE06's gap, without excitons, local fields, phonons or spin–orbit coupling", "program": "dft", "known_error": "We have no test on magnets, and in our tests on 54 other crystals with direct gaps over 1.2 eV, it missed the refractive index measured below the gap by 3% on average."}, "notes": ["In a magnet one shift for all transitions is crude, and those within an ion's own shell, which colour many such crystals, are missing.", "The onsets share the error of HSE06's gap. In our tests on 44 magnetic insulators of 3d metals, HSE06 missed the measured gap, mostly an edge of absorption, by 0.7 eV on average, and was usually too wide.", "The remaining notes are on the crystal's structure and ground state.", "In our tests on oxides, the gap in r²SCAN with a U missed measured ones by 0.5 eV on average, and was about as often too wide as too narrow.", "r²SCAN+U can choose the wrong magnetic order, or give one to a crystal that really has none."], "caution": "Some of these results are doubtful; see the notes after them.", "structure": {"cell": {"a": 5.555, "c": 7.465}, "sites": [["K", "1a", 0, 0, 0], ["K", "2d", "1/3", "2/3", 0.2958], ["Cr", "1b", 0, 0, 0.5], ["As", "2d", "1/3", "2/3", 0.7367], ["O", "2d", "1/3", "2/3", 0.9568], ["O", "6i", 0.1669, 0.8331, 0.6599]], "relaxed_in": "r²SCAN+U (U = 1 eV on Cr)", "starting_structure": "a calculated one from the Alexandria database"}, "values": {"refractive_index_at_long_wavelengths": 1.74, "electronic_permittivity": 3.04, "refractive_index_at_589_nm": 1.77, "birefringence_at_long_wavelengths": 0.006, "birefringence_at_589_nm": 0.006, "abbe_number": 37, "onset_of_direct_absorption_at_1_per_μm_eV": 4.68, "onset_above_band_gap_eV": 0.4, "onset_of_direct_absorption_at_10_per_μm_eV": 4.94, "direct_absorption_at_589_nm_per_μm": 0, "efficiency_of_an_ideal_solar_cell_0.5_μm_thick_by_direct_absorption_percent": 0.0}, "ground_state": {"method": "r²SCAN+U", "program": "dft", "energy_above_hull_meV_per_atom": 41, "magnetic_order": "antiferromagnetic"}, "notes_on_the_results": {"notes": ["Every transition is moved up by 1.51 eV, which makes the least direct gap 4.28 eV, as in HSE06. That is also its band gap, to within 0.02 eV.", "The transition across r²SCAN+U's least direct gap is forbidden or nearly so: its Kane energy 2|p|²/m is under 0.01 eV. No transition at that point up to 3.0 eV higher has a mean Kane energy of 1 eV.", "Direct absorption that is under 1 per μm, but can still matter in a thick piece, begins at the least direct gap of 4.28 eV.", "Some polarisation reaches 1 per μm at 4.60 eV, and at 4.83 eV all of them do, a spread of 0.24 eV. By axis, it is first reached at 4.67 eV across c and 4.72 eV along c. In between, the strongest absorption falls back to 1.1 per μm, at 4.64 eV.", "Up to 11 eV, the mean ε₂, smoothed by 0.1 eV, has 5 peaks, of which the lowest in energy and the most prominent are 0.93 at 5.1 eV, 2.5 at 6.2 eV, 2.6 at 7.4 eV and 1.4 at 8.9 eV.", "The order of its spins splits polarisations that the given structure makes alike, so the spread of the onsets is unsure, and the birefringence may owe something to that order."]}, "run_times": {"this_property": ["HSE06 single point with band energies (28 atoms, 30 k-points, bands at 6 k-points, spin-polarised): 3.0 min on 16 vCPUs (Intel Xeon).", "r²SCAN+U single point with independent-particle optics (28 atoms, 144 k-points, 214 bands, k·p interpolation between the k-points, spin-polarised): 4.6 min on 16 vCPUs (Intel Xeon).", "r²SCAN+U single point with independent-particle optics (28 atoms, 144 k-points, 1 k-point for the optics, 55 empty bands, spin-polarised): 85 s on 16 vCPUs (Intel Xeon).", "Together these used 2.4 vCPU-hours."]}}